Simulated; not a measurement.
{"formula": "WMoSeS3", "space_group": "P3m1", "property": "electric field gradients and quadrupole couplings", "method": {"name": "r²SCAN+rVV10", "program": "dft", "known_error": "In our tests on 74 crystals, 83 quadrupole couplings of various elements lay typically 10% from the measured ones, and within 25% four times in five, though small ones can be far off."}, "notes": ["The gradients are for atoms at rest. Vzz is the tensor's principal value of largest size. A coupling is the size of eQVzz/h, for the isotope's tabulated quadrupole moment Q (Stone, IAEA, INDC(NDS)-0833, 2021). A site's number counts its element's sites in the structure's order.", "Spin–orbit coupling is left out, which can move the gradients at and beside W. In our tests it moved some heavy elements' by next to nothing, and Bi's in Bi₂Se₃ by over half.", "We haven't compared a gradient at W1 and W2 with measurement, so the known error doesn't cover it."], "caution": "The crystal's structure or ground state is in some doubt; see the notes after the results.", "values": {"sites": {"W1": {"Vzz_1e21_V_per_m2": -18.3, "asymmetry": 0.0}, "W2": {"Vzz_1e21_V_per_m2": -18.4, "asymmetry": 0.0}, "Mo1": {"Vzz_1e21_V_per_m2": -8.13, "asymmetry": 0.0, "isotope": "95Mo", "quadrupole_coupling_size_MHz": 4.32, "highest_NQR_line_MHz": 1.3}, "Mo2": {"Vzz_1e21_V_per_m2": -5.32, "asymmetry": 0.0, "isotope": "95Mo", "quadrupole_coupling_size_MHz": 2.83, "highest_NQR_line_MHz": 0.848}, "Se1": {"Vzz_1e21_V_per_m2": -9.63, "asymmetry": 0.0}, "Se2": {"Vzz_1e21_V_per_m2": -9.72, "asymmetry": 0.0}, "S1": {"Vzz_1e21_V_per_m2": -5.01, "asymmetry": 0.0, "Vzz_axis": "along c", "isotope": "33S", "quadrupole_coupling_size_MHz": 8.4, "highest_NQR_line_MHz": 4.2}, "S2": {"Vzz_1e21_V_per_m2": -4.98, "asymmetry": 0.0, "Vzz_axis": "along c", "isotope": "33S", "quadrupole_coupling_size_MHz": 8.36, "highest_NQR_line_MHz": 4.18}, "S3": {"Vzz_1e21_V_per_m2": -5.01, "asymmetry": 0.0, "Vzz_axis": "along c", "isotope": "33S", "quadrupole_coupling_size_MHz": 8.41, "highest_NQR_line_MHz": 4.2}, "S4": {"Vzz_1e21_V_per_m2": -5.69, "asymmetry": 0.0, "Vzz_axis": "along c", "isotope": "33S", "quadrupole_coupling_size_MHz": 9.54, "highest_NQR_line_MHz": 4.77}, "S5": {"Vzz_1e21_V_per_m2": -5.59, "asymmetry": 0.0, "Vzz_axis": "along c", "isotope": "33S", "quadrupole_coupling_size_MHz": 9.38, "highest_NQR_line_MHz": 4.69}, "S6": {"Vzz_1e21_V_per_m2": -4.93, "asymmetry": 0.0, "Vzz_axis": "along c", "isotope": "33S", "quadrupole_coupling_size_MHz": 8.27, "highest_NQR_line_MHz": 4.14}}}, "structure": {"cell": {"a": 3.201, "c": 25.276}, "sites": [["W", "1a", 0, 0, 0], ["W", "1b", "1/3", "2/3", 0.2461], ["Mo", "1a", 0, 0, 0.4917], ["Mo", "1b", "1/3", "2/3", 0.7455], ["Se", "1a", 0, 0, 0.6784], ["Se", "1a", 0, 0, 0.8125], ["S", "1a", 0, 0, 0.1847], ["S", "1a", 0, 0, 0.3075], ["S", "1b", "1/3", "2/3", 0.0614], ["S", "1b", "1/3", "2/3", 0.4305], ["S", "1b", "1/3", "2/3", 0.5529], ["S", "1b", "1/3", "2/3", 0.9386]], "relaxed_in": "r²SCAN+rVV10", "starting_structure": "a calculated one from the Alexandria database"}, "ground_state": {"method": "r²SCAN+rVV10", "program": "dft", "energy_above_hull_meV_per_atom": 10, "magnetic_order": "none"}, "notes_on_the_results": {"notes": ["By Löwdin's projections, S3's p orbital along the axis of Vzz holds 1.56 electrons, and the two across it 1.40 each on average; S4's p orbital along the axis of Vzz holds 1.55 electrons, and the two across it 1.39 each on average; S5's p orbital along the axis of Vzz holds 1.55 electrons, and the two across it 1.39 each on average. These counts move charge from anions to cations, so they compare only between sites with like neighbours, and to about 0.03 electron. In our tests an imbalance of under 0.2 electron followed the gradient poorly.", "The remaining notes are on the crystal's structure and ground state.", "At its size, the gap in r²SCAN+rVV10 is typically 20 to 40% too narrow, by our tests, and can be under half the real one."]}, "run_times": {"this_property": ["r²SCAN+rVV10 single point with electric field gradients (12 atoms, 225 k-points): 26 s on 4 vCPUs (AMD EPYC).", "r²SCAN+rVV10 single point (12 atoms, 225 k-points): 34 s on 4 vCPUs (AMD EPYC).", "Together these used 4.0 vCPU-minutes."]}}